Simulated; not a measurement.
{"formula": "ScPS4", "space_group": "P-1", "property": "relaxed structure and formation energy", "method": {"name": "r²SCAN+rVV10", "program": "dft", "known_error": "On layered crystals in our tests, it missed measured formation enthalpies by 0.08 eV per atom and volumes by 1.9% on average. Its competing phases and elements may have used any of our builds. Put on one zero, their energies agreed within 0.13 meV per atom in nine of ten, but about one magnetic run in fifty ended in another state."}, "notes": ["A learned potential took the relaxation's first steps, and DFT finished it. No distortion of lower symmetry was looked for, except any that an order of spins or orbitals brings, so the crystal may be unstable against one.", "The hull is built from a list of measured and predicted phases of these elements, in the same method. Most of those were relaxed by a learned potential and then loosely by DFT, which in a few left the potential's cell as it was.", "In our tests the cohesive energies of 22 transition metals missed by 0.4 eV per atom on average, and a compound carries its elements' errors in proportion.", "A label such as S1 counts that element's sites, in the structure's order.", "The gap in r²SCAN+rVV10 is typically 20 to 30% too narrow, by our tests."], "values": {"formation_energy_eV_per_atom": -1.094, "energy_above_hull_meV_per_atom": 0, "cohesive_energy_eV_per_atom": 4.44, "band_gap_eV": 1.99, "gap_is_direct": false, "least_direct_gap_eV": 2.16, "density_g_per_cm3": 2.57, "volume_Å3_per_atom": 21.96, "magnetic_order": "none", "dimensions_of_bonding": 2, "is_polar": false, "nearest_neighbours_Å": {"P–S": 2.01, "Sc–S": 2.55}, "neighbours": {"Sc": "7 S at 2.55 to 2.78 Å", "P": "4 S (1 at 2.01, 1 at 2.05 and 2 at 2.06 Å)", "S1": "1 P at 2.06 Å and 2 Sc at 2.64 and 2.70 Å", "S2": "1 P at 2.05 Å and 2 Sc at 2.67 and 2.78 Å", "S3": "1 P at 2.06 Å and 2 Sc at 2.66 and 2.77 Å", "S4": "1 P at 2.01 Å and 1 Sc at 2.55 Å (P–S–Sc 88°)"}, "lowest_mixture_of_other_formulas": [{"formula": "P4S10", "space_group": "P-1", "share_of_atoms": 0.583, "formation_energy_eV_per_atom": -0.209, "structure_is_from": "the Materials Project"}, {"formula": "Sc2S3", "space_group": "Fddd", "share_of_atoms": 0.417, "formation_energy_eV_per_atom": -2.215, "structure_is_from": "the Materials Project"}], "energy_above_that_mixture_meV_per_atom": -49}, "structure": {"cell": {"a": 6.199, "b": 6.452, "c": 6.679, "alpha": 85.72, "beta": 88.61, "gamma": 81.59}, "sites": [["Sc", "2i", 0.2055, 0.1967, 0.0648], ["P", "2i", 0.3095, 0.7653, 0.8086], ["S", "2i", 0.0836, 0.0285, 0.745], ["S", "2i", 0.1162, 0.5366, 0.7827], ["S", "2i", 0.403, 0.7817, 0.0998], ["S", "2i", 0.4229, 0.2612, 0.3677]], "relaxed_in": "r²SCAN+rVV10", "before_relaxation": {"source": "a calculated one from the Materials Project", "space_group": "P-1", "cell": {"a": 6.247, "b": 6.532, "c": 6.947, "alpha": 86.44, "beta": 88.43, "gamma": 81.18}, "sites": [["Sc", "2i", 0.205, 0.1953, 0.0626], ["P", "2i", 0.3119, 0.7647, 0.8181], ["S", "2i", 0.0873, 0.023, 0.7535], ["S", "2i", 0.1219, 0.5386, 0.797], ["S", "2i", 0.4038, 0.7872, 0.0963], ["S", "2i", 0.422, 0.2652, 0.3513]]}}, "notes_on_the_results": {"notes": ["Through its 7 S, Sc shares edges with 3 Sc and 3 P, and a corner with 1 P. Through its 4 S, P shares edges with 3 Sc, and a corner with 1 Sc.", "The strongest bonds, judged by their lengths, form layers, and the shortest contact between those is S–S at 3.52 Å.", "The formation energy is relative to hcp Sc (ferromagnetic in r²SCAN+rVV10, unlike the real metal; the moments lower that metal by about 40 meV per Sc atom), black P (measured enthalpies usually start from red P or else from white P, which lies higher) and orthorhombic S₈.", "Another structure of this formula, one built by analogy with a form of LuPS₄, in space group P2_1/c, lies 2 meV per atom above the crystal, which counts as a tie, and has nearly the same volume.", "No moments survive from a start with parallel spins.", "The band gap is indirect, from a point near k = (−0.34, 0.09, 0.15) to a point near k = (0.08, 0.03, 0.27). The least direct gap lies at Γ. Here k is in the reciprocal axes of the conventional cell."]}, "run_times": {"relaxation_and_ground_state": ["r²SCAN+rVV10 single point (12 atoms, 36 k-points, spin-polarised): 15 s on 4 vCPUs (Intel Xeon Platinum 8259CL).", "r²SCAN+rVV10 relaxation, 2 runs (12 atoms): 15 s (150 k-points, 2 steps) and 42 s (36 k-points, 9 steps) on 4 vCPUs (Intel Xeon).", "r²SCAN+rVV10 single point with band energies, 2 runs (12 atoms, 36 k-points): 5 s (bands at 52 k-points) and 10 s (bands at 148 k-points) on 16 vCPUs (AMD EPYC).", "r²SCAN+rVV10 single point with band energies (12 atoms, 36 k-points, bands at 15 k-points): 4 s on 4 vCPUs (AMD EPYC 9R45).", "Together these used 9.1 vCPU-minutes."]}}